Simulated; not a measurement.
{"formula": "Cu5Au2", "space_group": "C2/m", "property": "orbital make-up of the electronic states", "method": {"name": "r²SCAN, with Löwdin's projections of the states", "program": "our DFT code", "known_error": "In our tests on 61 crystals, our DFT code and VASP agreed within 0.05 eV on a centre and 1 point on a share nine times in ten, but another choice of orbitals often changes a share by 10 to 60% of itself, and typically moves a centre by 0.1 eV, or by 0.3 for an early metal's d and 0.7 for a metal's p."}, "notes": ["Our DFT code projects the states on free atoms' orbitals, made orthogonal by Löwdin's method, and our own script averages over energy, so counts and shares are approximate.", "A shell's centre is the mean energy of the middle 80% of its filled states, over all its element's atoms, and its marks are the means around their 10% and 90% points. Its count includes its share of the bonds, so a formally empty shell has one too.", "Energies are from the Fermi level, and states are counted down to −12 eV. A shell may have gaps between its marks, so its centre is a mean and needn't be a level. Weight in a distant band can pull a mark far out, and the centre too.", "Densities of states are of both spins, and are converged to about 5%, except beside narrow peaks and in dips. Those at the Fermi level are averaged over about 0.1 eV, so beside a steep edge they take in its tail.", "These states are calculated without spin–orbit coupling, which would split Au 5d."], "caution": "Some of these results are doubtful; see the notes after them.", "structure": {"cell": {"a": 8.427, "b": 3.704, "c": 6.021, "beta": 98.12}, "sites": [["Cu", "2a", 0, 0, 0], ["Cu", "4i", 0.1462, 0, 0.428], ["Cu", "4i", 0.2881, 0, 0.8568], ["Au", "4i", 0.4251, 0, 0.2768]], "relaxed_in": "r²SCAN", "starting_structure": "a calculated one from the Alexandria database"}, "values": {"filled_shells": {"Cu 3d": {"electrons_per_atom": 9.8, "centre_eV": -2.7, "lower_mark_eV": -4.4, "upper_mark_eV": -1.7}, "Au 5d": {"electrons_per_atom": 9.7, "centre_eV": -5.12, "lower_mark_eV": -6.5, "upper_mark_eV": -2.3}}, "states_at_the_fermi_level_per_eV_per_atom": 0.28, "mean_states_per_eV_per_atom_in_ranges_from_the_fermi_level": {"−1.5 to 0 eV": 0.32, "−0.3 to 0 eV": 0.29, "0 to 0.3 eV": 0.28, "0 to 1.5 eV": 0.26}, "shares_at_the_fermi_level_percent": {"Cu 3d": 26, "Au 5d": 8, "the rest": 66}, "states_at_the_fermi_level_per_eV_per_atom_of_its_element": {"Cu 3d": 0.099, "Au 5d": 0.077}}, "ground_state": {"method": "r²SCAN", "program": "our DFT code", "energy_above_hull_meV_per_atom": 10, "magnetic_order": "none"}, "notes_on_the_results": {"notes": ["Within 1.5 eV of the Fermi level the density of states, per eV and atom and averaged over about 0.1 eV, is highest (0.73) at the lower end of that range. Within 1.5 eV of the Fermi level it is lowest (0.24) at the upper end of that range.", "The rest of the states lies in shells that aren't named, such as most elements' outer s, or in no orbital, as between the atoms. At the Fermi level it is so large that the named shells are a poor description. Most metals' empty p shells aren't projected on, so their neighbours' counts and shares take in part of that weight."]}, "run_times": {"this_property": ["Our DFT code, r²SCAN single point with density of states (7 atoms, 726 k-points, 3,971-point k-mesh for the density of states): 39 s on 16 vCPUs (AMD EPYC)."]}}